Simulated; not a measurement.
{"formula": "SrCuF4", "space_group": "Cmc2_1", "property": "a calculation that gave no result", "of": {"calculation": "magnetocrystalline anisotropy", "settings": {"functional": "r2SCAN", "self-consistent": false}}, "method": {"name": "magnetocrystalline anisotropy, for the crystal as relaxed in r²SCAN+U (U = 3 eV on Cu)", "program": "dft"}, "notes": ["The remaining notes are on the crystal's structure and ground state.", "In our tests on five chlorides and bromides, the gap in r²SCAN with a U was up to 1.5 eV too narrow. We have tested no fluoride, whose gap may be several eV too narrow.", "r²SCAN+U can choose the wrong magnetic order, or give one to a crystal that really has none."], "caution": "The crystal's structure or ground state is in some doubt; see the notes after the results.", "structure": {"cell": {"a": 3.951, "b": 14.292, "c": 5.778}, "sites": [["Sr", "4a", 0, 0.1589, 0], ["Cu", "4a", 0, 0.4159, 0.0569], ["F", "4a", 0, 0.0807, 0.5897], ["F", "4a", 0, 0.3037, 0.2369], ["F", "4a", 0, 0.3263, 0.7628], ["F", "4a", 0, 0.4642, 0.4306]], "relaxed_in": "r²SCAN+U (U = 3 eV on Cu)", "starting_structure": "a calculated one from the Open Quantum Materials Database"}, "ground_state": {"method": "r²SCAN+U", "program": "dft", "energy_above_hull_meV_per_atom": 35, "magnetic_order": "antiferromagnetic"}, "notes_on_the_results": {"notes": ["The anisotropy is not settled, since second variation couldn't be solved, and self-consistent runs alone aren't made for an order of so low a symmetry. The finest k-mesh has 36 points, with a smearing of 0.05 eV.", "The remaining notes are on the crystal's structure and ground state.", "The crystal's relaxation moved far from the starting structure.", "The crystal lies 35 meV per atom above another structure of this formula, a measured one (COD 1534089) in space group I4/mcm."]}, "run_times": {"this_calculation": ["r²SCAN single point with force-theorem magnetic anisotropy, stopped by an error (24 atoms, 36 k-points, spin-polarised): 75 s on 16 vCPUs (AMD EPYC).", "r²SCAN single point (24 atoms, 36 k-points, spin-polarised): 26 s on 16 vCPUs (AMD EPYC).", "pymatgen, Ewald sums of magnetic dipoles: 1 s on 4 vCPUs (AMD EPYC).", "Together these used 27 vCPU-minutes."]}}